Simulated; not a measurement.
{"formula": "Fe2(OH)3Cl", "space_group": "C2/m", "property": "refractive index and optical absorption", "method": {"name": "r²SCAN+U by independent particles, moved to HSE06's gap, without excitons, local fields, phonons or spin–orbit coupling", "program": "dft", "known_error": "We have no test on magnets, and in our tests on 54 other crystals with direct gaps over 1.2 eV, it missed the refractive index measured below the gap by 3% on average."}, "notes": ["In a magnet one shift for all transitions is crude, and those within an ion's own shell, which colour many such crystals, are missing.", "The onsets share the error of HSE06's gap. In our tests on 44 magnetic insulators of 3d metals, HSE06 missed the measured gap, mostly an edge of absorption, by 0.7 eV on average, and was usually too wide.", "The remaining notes are on the crystal's structure and ground state.", "In our tests on oxides, the gap in r²SCAN with a U missed measured ones by 0.5 eV on average, and was about as often too wide as too narrow.", "r²SCAN+U can choose the wrong magnetic order, or give one to a crystal that really has none.", "With a U, an order of the d orbitals can distort a crystal far more than it really does."], "caution": "Some of these results are doubtful; see the notes after them.", "values": {"refractive_index_at_long_wavelengths": 1.75, "electronic_permittivity": 3.05, "refractive_index_at_589_nm": 1.78, "refractive_index_at_589_nm_by_polarisation": {"along b": 1.76, "at 54° from c": 1.77, "at 25° from a": 1.79}, "birefringence_at_long_wavelengths": 0.027, "birefringence_at_589_nm": 0.03, "abbe_number": 36, "onset_of_direct_absorption_at_1_per_μm_eV": 3.55, "onset_above_band_gap_eV": 0.47, "onset_of_direct_absorption_at_10_per_μm_eV": 6.14, "direct_absorption_at_589_nm_per_μm": 0, "efficiency_of_an_ideal_solar_cell_0.5_μm_thick_by_direct_absorption_percent": 0.6}, "structure": {"cell": {"a": 10.452, "b": 7.084, "c": 6.349, "beta": 119.04}, "sites": [["Fe", "2a", 0, 0, 0], ["Fe", "2c", 0, 0, 0.5], ["Fe", "4e", 0.25, 0.25, 0], ["O", "4i", 0.2275, 0, 0.1694], ["O", "8j", 0.0328, 0.1988, 0.7652], ["H", "4i", 0.2683, 0, 0.3423], ["H", "8j", 0.0342, 0.3035, 0.2747], ["Cl", "4i", 0.2888, 0, 0.7265]], "relaxed_in": "r²SCAN+U (U = 2.5 eV on Fe)", "starting_structure": "a calculated one from the Materials Cloud three-dimensional crystals database, as copied in the data set Massive Atomic Diversity"}, "ground_state": {"method": "r²SCAN+U", "program": "dft", "energy_above_hull_meV_per_atom": 0, "magnetic_order": "ferrimagnetic"}, "notes_on_the_results": {"notes": ["Every transition is moved up by 0.52 eV, which makes the least direct gap 3.19 eV, as in HSE06. The band gap in HSE06 is 3.08 eV, and without a phonon or the flip of a spin nothing is absorbed between the two.", "The transition across r²SCAN+U's least direct gap, at Γ, is forbidden or nearly so: its Kane energy 2|p|²/m is under 0.01 eV. The first transition at that point whose mean Kane energy is 1 eV or more lies 2.76 eV higher.", "Direct absorption that is under 1 per μm, but can still matter in a thick piece, begins at the least direct gap of 3.19 eV.", "Some polarisation reaches 1 per μm at 3.52 eV, but from 3.75 to 4.26 eV none does, and only at 4.56 eV do they all. The first polarisation lies at 4° from c and the last along b, 90° apart. In between, the strongest absorption falls back to 0.19 per μm, at 3.82 eV.", "Up to 10 eV, the mean ε₂, smoothed, has peaks of 0.16 at 3.6 eV, 2.4 at 7.1 eV and 3.0 at 8.8 eV.", "Sunlight (AM1.5G) offers 1.5 mA/cm² above the band gap of 3.08 eV, of which a film 500 nm thick on a mirror, with no reflection at its front, absorbs 0.2 by direct transitions. With only the radiative loss of a perfect absorber with that gap, a film's efficiency would be 0.6%.", "A weaker band lies below the main absorption, and the onset at 1 per μm may be either's.", "The remaining notes are on the crystal's structure and ground state.", "The crystal's relaxation began in space group R-3m with 18 atoms in the primitive cell, and didn't keep that symmetry.", "Its opposed Fe moments are equal, as in an antiferromagnet, and it counts as ferrimagnetic only because no symmetry relates their sites."]}, "run_times": {"this_property": ["HSE06 single point with band energies (18 atoms, 36 k-points, bands at 5 k-points, spin-polarised): 59 s on 16 vCPUs (AMD EPYC).", "r²SCAN+U single point with independent-particle optics, 2 runs (18 atoms, 192 k-points, spin-polarised): 51 s (1 k-point for the optics, 47 empty bands) and 10 min (68 empty bands) on 16 vCPUs (AMD EPYC).", "Together these used 3.3 vCPU-hours."]}}